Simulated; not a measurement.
{"material": "amorphous Hf₀.₈Zr₀.₂O₁.₂₂N₀.₅₂ on GaN", "family": "amorphous insulators on GaN and silicon carbide", "design": {"channel": "GaN", "host": "Hf", "guest": "Zr", "share": 0.2, "nitrogen": 0.3}, "what": "band alignment of amorphous Hf₀.₈Zr₀.₂O₁.₂₂N₀.₅₂ on GaN(0001)", "method": "The line-up is the mean of 10 stacks in r²SCAN, and the insulator's edges are the median of 6 vibrating cells in dielectric-dependent PBE0. All were quenched with the learned potential PET-MAD. The channel's edges are HSE06's, with spin–orbit coupling. The code is our DFT code, but for the channel's lattice and spin–orbit shift and the permittivity, which are VASP's. The interfaces are abrupt, with no interlayer. A stack has a gap if r²SCAN gives it over 0.3 eV at its one k-point. The others are averaged in, and the barriers are unsound if they are the majority. The optical permittivity is from r²SCAN in VASP.", "check_against_measurements": {"summary": "Barriers for holes were compared with 18 photoemission values from three groups, mostly of simple oxides on GaN. A change of insulator within one group's values was 0.63 eV off, against 1.03 eV for predicting no change, but among the metal oxides alone it was hardly better than predicting no change. Barriers for electrons failed the same check (1.6 eV off, no better than no change), and oxynitrides, the interface's own dipole and the other properties are unchecked.", "properties": {"barrier for holes": {"bar": "missed, with an error in a change of 0.63 eV, where 0.5 was allowed and predicting no change gives 1.03", "least_change_taken_as_resolved": "0.65 eV"}}, "failed": {"barrier for electrons": "an error in a change of 1.63 eV, against a bar of 0.50 and 1.60 for predicting no change"}}, "known_limit": "Against 12 measured cases on GaN and SiC, ten of this method's conduction edges were within about 0.8 eV, as often high as low. MgO's was about 3 eV too low, and that of an oxide of Al and Ti 1.5 eV too high. So a change in the barrier for electrons between insulators was no better than predicting none.", "caveats": ["By our own rule, a cell is partly crystallised if its cations' strongest Bragg peak is over half a perfect crystal's. Glassy ones have 0.15 to 0.4 of it, and some lie between.", "The hybrid's gaps of these glasses can miss those of real films by about 2 eV either way. Silica's is 9.9 eV against a measured 8.9 (Afanas'ev and Stesmans, 2000), and MgO's barriers on GaN are 2.3 eV for holes and 0.1 for electrons, against a measured 1.2 and 2.8 (Supardan and colleagues, 2019)."], "against_photoemission": "This very pair wasn't compared. In the check's HfO₂ on GaN, the barrier for holes is 0.31 eV above the median of 2 series of measurements (whose values span 1.3 eV). Nitrogen moves the valence edge, and this design may miss by another amount.", "percent_of_stacks_with_a_gap": 100.0, "channel_gap_ev": 3.154, "values": {"electron_barrier_ev": 0.976, "hole_barrier_ev": 0.19, "insulator_gap_ev": 4.32, "density_g_cm3": 8.613, "optical_permittivity": 5.114}, "standard_errors_of_sampling": {"electron_barrier_ev": 0.078, "hole_barrier_ev": 0.081, "insulator_gap_ev": 0.049, "density_g_cm3": 0.077, "optical_permittivity": 0.052}, "partly_crystallised_but_counted_with_the_rest": {"stacks": "1 of 10", "cells_of_the_glass": "0 of 6"}, "definitions": "The barrier for holes is the channel's valence edge less the insulator's, and that for electrons is the insulator's conduction edge less the channel's. By our own rule, the glass's valence edge passes over one filled level for every 20 anions, which in oxides usually puts it 0.2 to 0.7 eV under the highest, and with nitrogen can put it further. Its conduction edge passes over up to as many empty levels that are spread over fewer than ten atoms.", "run_times": ["r²SCAN and HSE06 on the channel's crystal in our DFT code (4 atoms): 11 s on 16 vCPUs (Intel Xeon).", "melt, quench and vibrations of the glass with PET-MAD, 6 runs (96 atoms): 1,686 to 1,730 s each on 4 vCPUs (AMD EPYC).", "r²SCAN relaxation of the glass in our DFT code, 6 runs (96 atoms): 181 to 949 s each on 16 vCPUs (AMD EPYC, Intel Xeon).", "levels of the glass in our DFT code, once with HSE06 and twice with dielectric-dependent PBE0, 6 runs (96 atoms): 407 to 654 s each on 16 vCPUs (AMD EPYC, Intel Xeon).", "melt and quench of the insulator on the channel with PET-MAD, 10 runs (285 atoms): 857 to 1,638 s each on 16 vCPUs (AMD EPYC, Intel Xeon).", "r²SCAN relaxation of the stack in our DFT code, 10 runs (375 atoms): 457 to 1,540 s each on 16 vCPUs (Intel Xeon)."]}